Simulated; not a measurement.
{"formula": "ZrV2Fe9", "space_group": "R-3m", "property": "magnetocrystalline anisotropy and orbital moments", "method": {"name": "r²SCAN with spin–orbit coupling, in the projected form, by second variation, summed by tetrahedra, without the spins' canting", "program": "dft", "known_error": "On 20 ferromagnetic metals in our tests, given their measured structures and orders, it had the measured easy direction for 16 and the anisotropy constant within a factor of two for 10, but another order can reverse its sign. r²SCAN has no unique form for spins that can tilt. On 60 random magnets with small cells, in the DFT code but with smearing, older PAW data and coarser k-meshes, the spin–orbit part in its multicollinear form, which we trust less, differed from the projected form's by a median of 21%, and had the other sign for 6."}, "notes": ["The anisotropy is for 0 K, and includes the dipolar energy. We haven't tested the orbital moments against measurements.", "The remaining notes are on the crystal's structure and ground state.", "r²SCAN puts the magnetic metals Cr, Fe and Co too low in energy beside many of their compounds, so one that has been made can seem unstable, most of all where that element is among its competing phases.", "r²SCAN can give a metal moments that are too large, or that the real one lacks, and can choose the wrong order."], "caution": "Some of these results are doubtful; see the notes after them.", "structure": {"cell": {"a": 4.86, "c": 23.393}, "sites": [["Zr", "3a", 0, 0, 0], ["V", "6c", 0, 0, 0.1433], ["Fe", "3b", 0, 0, 0.5], ["Fe", "6c", 0, 0, 0.3328], ["Fe", "18h", 0.1659, 0.8341, 0.2473]], "relaxed_in": "r²SCAN", "starting_structure": "a calculated one from the Alexandria database"}, "values": {"anisotropy_constant_MJ_per_m3": -0.091, "anisotropy_energy_meV_per_magnetic_atom": -0.0083, "easy_plane_at_right_angles_to": "c", "direction_is_clear_of_the_k_point_error": false, "spin_magnetisation_T": 1.17, "orbital_moments_μB": {"spins along c": {"Zr": -0.02, "V": -0.052, "Fe1": 0.044, "Fe2": 0.042, "Fe3": 0.049}, "spins along a": {"Zr": -0.012, "V": -0.051, "Fe1": 0.051, "Fe2": 0.046, "Fe3": 0.046}}}, "ground_state": {"method": "r²SCAN", "program": "dft", "energy_above_hull_meV_per_atom": 105, "magnetic_order": "ferrimagnetic"}, "notes_on_the_results": {"notes": ["In the calculated order, spins are parallel out to 2.47 Å, and opposed in all of the Fe3–V pairs at 2.77 Å and in all at 2.80 Å. An element's sites are numbered as they come in the structure. The real crystal's pattern can be another.", "Spin–orbit coupling is added to the collinear state by second variation. In r²SCAN the spin moments within atomic spheres are Zr −0.49, V −2.31, Fe1 2.30, Fe2 2.64, Fe3 2.61 μB. The magnetic atoms are taken to be those of V, Fe1, Fe2 and Fe3.", "The spins come out lying in the plane at right angles to c. Along c they cost 0.0083 meV per magnetic atom more, so K = −0.091 MJ/m³, to within about 0.108 from the k-points and how they are summed. K is too near its error, so which direction is easier isn't settled.", "In meV per magnetic atom, the energy along a less that along c is made of −0.0369 from spin–orbit coupling in second variation with smearing, +0.0196 from removing the smearing and +0.0091 from the dipolar fields between the atoms (without a sample's shape). Half the change in each element's spin–orbit energy is Zr −0.0017, V −0.0016, Fe −0.0343. That splits what two elements cause together equally between them, and would add up to the first part if second order were exact. The shares leave out what removing the smearing adds, so they are at best a rough guide to which element causes the anisotropy.", "Orbital moments are means over a site's atoms, projected on orthogonalised (Löwdin) atomic orbitals, in second variation, and positive where parallel to the atom's spin.", "The anisotropy field 2|K|/M would be 0.196 T, but no field, magnetic hardness or energy product is given as a value, since K's sign isn't settled.", "The dipolar part is summed over the spin density of the run without spin–orbit coupling. It leaves out each atom's field on itself, taking an atom to be all the points that lie nearest to it. With touching spheres as the atoms, it would be +0.0098 meV per magnetic atom, in place of +0.0091.", "In its projected form, r²SCAN sees the spin density only along the direction that is being tested, so a tilt of the spins away from that direction has no exchange field. Symmetry lets the spins cant when they lie along some of these directions. The projected form leaves out the energy of that canting, which can exceed the whole anisotropy, and reverse its sign.", "The finest k-mesh has 6,912 points. The directions' energies are summed on it by tetrahedra, which have no smearing but converge more slowly with the k-mesh. The density, the spin and orbital moments and the elements' shares have a Gaussian smearing of 0.1 eV. The PAW data and the cutoff, of 561 eV, are the defaults of the DFT code."]}, "run_times": {"this_property": ["r²SCAN single point (12 atoms, 256 k-points, spin-polarised): 72 s on 4 vCPUs (Intel Xeon).", "NumPy and SciPy, dipolar sum over the spin density: 15 s on 4 vCPUs (Intel Xeon).", "r²SCAN single point with force-theorem magnetic anisotropy, continued from the converged state, 2 runs (12 atoms, 256 k-points, spin-polarised): 12 min (2,048-point k-mesh for the non-self-consistent bands) and 27 min (6,912-point k-mesh for the non-self-consistent bands) on 4 vCPUs (Intel Xeon).", "Together these used 2.7 vCPU-hours."]}}